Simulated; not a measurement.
{"material": "amorphous Hf₈₂Al₁₈ oxide", "nominal_atomic_percent": {"Al": 6.19, "Hf": 28.18, "O": 65.64}, "how_its_cells_were_made": "The learned potential PET-MAD-S 1.6 cooled 6 melts of about 99 atoms (starting temperature 4100 to 4500 K) at 91 to 99 K/ps, with its pressure corrected to DFT's, to 45% of their starting temperature, and then to 300 K in a few ps. VASP, in r²SCAN+rVV10 without spin, then relaxed each glass's atoms and volume at 0 K. Springs kept the hot anions from pairing. So fast a quench leaves more disorder than a real glass has, and the composition may really crystallise or unmix.", "cell": "Number 2 of 6. One cell's values scatter about the glass's.", "atoms_in_the_cell": {"Al": 6, "Hf": 28, "O": 65}, "structure": {"method": "A learned potential's quench, last relaxed in r²SCAN+rVV10 by our DFT code.", "cubic_cell_side_angstrom": 10.589, "positions_angstrom": {"Al": [[9.54, 8.06, 3.19], [0.95, 7.76, 1.5], [1.62, 1.99, 1.28], [2.45, 6.32, 0.01], [2.88, 3.79, 9.84], [1.03, 8.29, 5.88]], "Hf": [[5.4, 4.82, 1.31], [0.46, 1.3, 5.63], [0.79, 5.61, 7.65], [3.85, 9.69, 2.1], [7.45, 6.12, 9.43], [6.89, 8.62, 0.75], [0.86, 3.97, 3.45], [6.3, 1.21, 0.95], [3.94, 8.96, 9.54], [5.95, 3.4, 8.42], [3.16, 6.73, 3.83], [8.93, 3.81, 6.82], [9.68, 0.23, 1.91], [4.0, 2.07, 3.3], [6.41, 8.51, 7.35], [6.58, 9.47, 3.95], [3.39, 10.51, 6.57], [10.21, 4.01, 10.11], [9.99, 8.02, 9.15], [8.38, 0.82, 8.93], [6.52, 1.08, 6.11], [8.12, 2.58, 3.73], [8.47, 5.54, 2.16], [5.73, 4.78, 4.68], [8.61, 6.82, 5.7], [3.3, 3.08, 6.43], [0.93, 0.9, 8.97], [4.04, 6.41, 7.12]], "O": [[4.76, 1.56, 7.03], [9.41, 4.15, 3.31], [7.2, 10.33, 7.64], [0.19, 9.12, 2.34], [8.24, 9.25, 2.57], [8.53, 4.74, 0.32], [5.64, 8.53, 2.41], [9.64, 2.14, 9.71], [10.15, 8.05, 4.89], [8.2, 6.89, 3.68], [2.42, 3.09, 2.53], [3.25, 1.2, 4.96], [6.03, 8.3, 9.55], [4.8, 6.53, 5.25], [5.16, 10.17, 0.37], [2.59, 4.93, 7.06], [10.06, 5.45, 6.16], [3.35, 7.01, 9.17], [2.88, 8.88, 0.6], [1.51, 5.65, 4.01], [7.67, 0.47, 4.54], [2.89, 0.84, 2.01], [3.93, 3.32, 8.61], [5.18, 2.79, 1.59], [0.01, 3.73, 7.97], [10.36, 1.22, 3.49], [7.54, 2.27, 7.41], [3.97, 3.69, 4.57], [0.48, 7.67, 7.46], [5.33, 10.05, 5.56], [5.4, 0.47, 2.9], [10.1, 1.01, 7.4], [8.02, 1.63, 1.99], [6.92, 4.32, 2.89], [2.48, 7.31, 5.87], [4.33, 8.73, 7.44], [9.26, 2.46, 5.4], [6.35, 2.65, 4.76], [2.62, 10.24, 8.65], [0.37, 3.46, 1.31], [10.02, 10.02, 9.24], [6.75, 6.45, 1.06], [4.66, 5.63, 2.97], [0.53, 0.68, 0.67], [3.05, 8.68, 3.58], [3.58, 4.9, 0.42], [2.01, 1.59, 7.2], [7.62, 5.03, 5.58], [6.62, 1.91, 9.72], [1.32, 3.07, 5.21], [1.46, 10.0, 5.87], [9.8, 5.9, 9.05], [10.13, 6.74, 2.08], [8.28, 7.54, 7.74], [0.92, 7.5, 10.35], [5.95, 4.74, 9.91], [8.49, 7.74, 10.45], [2.0, 2.32, 10.13], [2.33, 6.72, 1.77], [5.12, 4.33, 6.69], [1.54, 4.99, 9.65], [5.93, 6.56, 7.81], [7.73, 4.53, 8.24], [7.15, 8.27, 5.5], [7.87, 10.44, 0.21]]}}, "density": {"method": "The volume that VASP's r²SCAN+rVV10 gave after the learned potential's quench.", "known_error": "It was 4% from the measured density (root mean square) in 45 oxide glasses and dense films.", "g_per_cm3": 8.67}, "thermal_conductivity": {"method": "Calculated by the harmonic theory of Allen and Feldman, in r²SCAN+rVV10 without spin, by our plane-wave PAW DFT code. That relaxed the cell's atoms again at its volume, to 0.003 eV/Å, and found its force constants by perturbation theory, at 500 eV and Γ. They were interpolated to 4×4×4 wavevectors, with the long-ranged forces of the Born charges. A mode's diffusivity sums its couplings to the others by the heat flux, and we gave that sum's delta function a Gaussian's standard deviation of 1.2 meV, which is four spacings of the lower half of the modes. The modes have Bose–Einstein statistics, and the structure is frozen at every temperature. Anharmonicity, the long free paths of sound waves, any electrons' heat and a film's interfaces are left out.", "known_error": "It usually reads low, and it failed its check on films. For about 55 bulk oxide glasses at room temperature, it gave a median 0.8 of the measured value, and 0.65 to 1.1 for eight in ten. About a quarter of those were measured as diffusivities, which we multiplied by our own heat capacities. For 19 oxide and nitride films the median was 0.8 too, but that range was 0.5 to 1.6, and it predicted the changes between one laboratory's films no better than assuming none. In–Zn and In–Ga–Zn oxides read 0.45 to 0.75, and no oxide of Hf or Zr could be checked. Other temperatures are nearly unchecked, and the cold values can be much lower still, as Si₃N₄'s was at 100 K.", "at_300_k_w_per_m_k": 0.87, "along_x_y_and_z_at_300_k_w_per_m_k": [0.836, 0.854, 0.919], "by_temperature_w_per_m_k": {"100 K": 0.41, "150 K": 0.574, "200 K": 0.703, "250 K": 0.799, "300 K": 0.87, "400 K": 0.959, "500 K": 1.01, "600 K": 1.04}}, "dielectric_response": {"method": "Perturbation theory in r²SCAN+rVV10 by our DFT code, on a shifted 2×2×2 mesh, with the ions' part from the harmonic modes at Γ. One soft mode can dominate that part in a cell.", "known_error": "These weren't themselves checked against measurements. In 356 oxide cells both constants were a median 2% above those of a method in VASP, whose static constant erred by about 25% against measured oxides. That one was 1.6 to 1.8 times too high for five of nine films with much La or Zr, and only 0.4 to 0.6 of the four highest measured constants, those of Nb₂O₅, SrTa₂O₆, LaLuO₃ and a bismuth borate.", "electronic_dielectric_constant": 4.17, "static_dielectric_constant": 17.8, "mean_born_charges_e": {"Al": 3.04, "Hf": 4.94, "O": -2.41}}, "run_times": ["r²SCAN+rVV10 relaxation, perturbation theory with a field and Allen–Feldman sums in our DFT code (99 atoms): 805 s on 16 vCPUs (AMD EPYC)."]}